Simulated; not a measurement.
{"material": "amorphous SiO₂/largely crystalline HfO₂ with an oxide layer of 50% Dy and 50% Po", "family": "dipole layers between amorphous silica and largely crystalline hafnia", "design": {"dopant": "Dy", "codopant": "Po", "share": 50}, "added_cations_1e14_per_cm2": {"Dy": 3.63, "Po": 3.63}, "method": "Learned potentials made this structure. NEP89 quenched the two films, and PET-MAD relaxed them, and then, with every mass set to 25 u, melted the middle of the stack at 5000 K, held it at 3200 K for 4.5 ps, cooled it to 1400 K in 9 ps and then to 100 K, and relaxed it. r²SCAN in our DFT code at 500 eV (PAW, Γ point, dipole correction) then relaxed it for up to 12 steps, towards 0.12 eV/Å. Atoms tagged 0 stayed where the potentials put them, and those tagged 2 moved as one body. The undoped stacks' and crystalline oxides' values were calculated beforehand in our DFT code, with the same PAW files. A threshold shift is the vacuum step of a blank, which is the same stack with a layer of HfO₂, less this stack's. The learned potential is poor for open 4f shells, so it melted Y in place of Dy, and only the DFT relaxation tells the two apart. There Dy is trivalent, with its 4f electrons held in the core, so their levels are left out of the gap.", "check_against_measurements": "This method missed its check: for six elements, differences between mean shifts were 0.32 V off, where 0.25 was allowed and predicting no change gives 0.44. That supports a large change's direction, and not its size. The other quantities are unchecked. Measured with Dy alone, in other stacks: about −0.25 V from a 1 nm cap, of which an unknown share reached the interface (Van Elshocht et al., Journal of Vacuum Science and Technology B 27, 209, 2009). No measured shift was compared for Po.", "limits": "There is no silicon channel, gate metal or fixed charge, and the layer was put at the interface by hand. The potentials have no explicit long-range electrostatics. PET-MAD's energies favour large dipoles more than r²SCAN's do, so it probably exaggerates differences between layers. The slab's free faces can set its gap. The melt's height is fixed by an assumed volume for each oxide, which the added thickness mostly repeats.", "note": "This is one small glass. Its step scatters from glass to glass by 0.6 to 1.2 V, depending on the layer, so only the mean of many is a prediction. A state's shares are as our DFT code divides it among the atoms, and another division would give other shares.", "caution": "Some of these results are doubtful; see the notes after them.", "zero_of_the_shifts": "The blank only adds HfO₂ to HfO₂, which should shift nothing, yet its vacuum step lies 0.26 ± 0.05 V from that of the stack with no layer, for an unknown cause. So the zero of these shifts is unsure by about that much, and those from the blank were mostly more negative than the measured ones.", "threshold_shift_of_all_cells_V": {"mean": -0.681, "standard_error": 0.073, "cells": 126, "mean_from_the_stack_with_no_layer": -0.402}, "r2SCAN": {"vacuum_step_hafnia_less_silica_eV": 1.097, "slab_gap_eV": 0.309, "highest_filled_state_shares": {"O": 0.95, "Si": 0.0, "Hf": 0.05, "Po": 0.0, "Dy": 0.0}, "lowest_empty_state_shares": {"O": 0.48, "Si": 0.02, "Hf": 0.0, "Po": 0.49, "Dy": 0.01}, "threshold_shift_V": -2.689, "largest_force_left_eV_per_angstrom": 0.089, "dopants": {"Dy": {"effective_coordination_number": 4.72, "oxygen_bond_angstrom": 2.222, "share_of_its_oxygens_on_Si": 0.42, "share_of_its_oxygens_on_Hf": 0.58}, "Po": {"effective_coordination_number": 3.79, "oxygen_bond_angstrom": 2.105, "share_of_its_oxygens_on_Si": 0.27, "share_of_its_oxygens_on_Hf": 0.6}}, "Si_O_Si_bridges": 41, "oxygens_on_one_Si": 14, "O_O_bonds": 0}, "structure_from_the_learned_potentials": {"cell_angstrom": [10.5, 10.5, 29.0], "elements": "O O O Si O Si O Si O O O Si Si O Si O Si O O Si O O O Si Si O O O Si Si O Si O Si O Si O Si O Si O O Si O Si O O O O Si O O O O O O O O O O Si O Si O Si O O O O O Si O O O O O Hf O Hf Hf Hf Hf O O O O Hf O O Hf O O Hf O O Hf O O Hf O O O Hf O O O O Hf O Hf Hf O O O Hf O Hf O Hf O Hf O O Hf O O O O O O O O O O Hf Hf O Hf O Hf O O Hf O O O Po Po O O O O Dy Dy O O O O O O Dy Po Dy O Po O", "tags": "0001011001011100000101101101110001101010100110110100101011000011010100011111211122112121222222122211211121212212221112121112222121121121221221121111111111111111111111", "positions_angstrom": [[5.747, 2.725, 7.458], [1.735, 3.892, 5.49], [0.318, 4.396, 7.636], [6.311, 2.994, 8.996], [6.294, 5.914, 7.318], [4.697, 3.574, 11.587], [1.467, 3.808, 9.884], [0.259, 4.372, 6.009], [9.318, 0.576, 5.228], [6.859, 1.247, 13.286], [5.131, 6.697, 5.223], [9.713, 5.34, 11.652], [0.545, 4.906, 9.122], [1.552, 2.4, 12.147], [8.843, 1.992, 5.888], [10.344, 5.91, 5.606], [7.461, 5.685, 8.42], [9.013, 8.357, 5.868], [1.593, 8.544, 7.592], [4.946, 8.284, 11.563], [6.5, 4.325, 5.268], [5.26, 8.703, 9.934], [0.151, 8.578, 9.824], [5.953, 2.95, 5.869], [1.407, 7.946, 9.064], [5.499, 4.204, 12.826], [3.918, 0.04, 8.455], [9.694, 5.015, 10.052], [9.373, 4.224, 14.302], [4.093, 8.908, 8.824], [9.634, 3.344, 5.398], [9.035, 6.769, 6.07], [1.346, 0.962, 8.26], [1.754, 3.882, 11.489], [4.553, 9.811, 12.053], [6.416, 5.857, 5.689], [2.792, 8.472, 9.74], [2.049, 9.017, 6.11], [6.764, 1.648, 9.718], [10.226, 0.905, 8.291], [7.342, 6.655, 9.76], [4.352, 7.884, 7.561], [3.193, 3.701, 6.218], [1.287, 6.35, 9.078], [7.809, 7.599, 10.999], [0.735, 9.336, 5.252], [4.044, 7.117, 12.099], [6.537, 7.958, 11.956], [9.304, 1.963, 7.457], [6.064, 7.967, 15.796], [8.743, 6.346, 7.643], [9.842, 10.011, 7.564], [3.265, 4.357, 11.722], [4.4, 3.028, 5.305], [9.071, 6.861, 11.768], [3.531, 5.275, 6.699], [5.259, 3.735, 10.05], [4.418, 1.913, 11.757], [7.236, 1.981, 5.553], [2.794, 10.474, 6.217], [9.833, 9.723, 5.964], [7.792, 6.409, 5.115], [9.892, 9.765, 10.62], [8.344, 9.186, 10.77], [3.943, 6.858, 6.325], [9.801, 0.694, 9.84], [7.516, 4.09, 8.738], [10.17, 2.886, 14.628], [2.828, 7.73, 5.512], [3.059, 2.506, 7.34], [2.815, 0.906, 7.57], [8.932, 4.432, 12.718], [7.286, 1.585, 16.133], [0.152, 5.397, 19.566], [8.156, 6.93, 17.592], [8.995, 0.073, 17.193], [0.536, 5.587, 23.455], [2.608, 0.336, 19.694], [1.261, 5.877, 16.072], [0.689, 3.55, 19.282], [2.288, 8.251, 22.35], [7.535, 5.588, 23.455], [5.723, 8.019, 20.122], [2.324, 3.085, 20.228], [7.537, 6.84, 21.871], [1.501, 4.374, 17.453], [9.286, 8.251, 22.353], [5.711, 2.9, 20.227], [7.534, 4.116, 22.067], [5.783, 3.0, 22.357], [0.535, 9.366, 22.067], [9.284, 4.44, 23.882], [7.537, 0.335, 23.461], [7.534, 1.589, 21.879], [7.381, 8.928, 15.873], [0.536, 0.334, 23.461], [5.79, 9.688, 23.882], [2.286, 4.438, 23.885], [1.634, 0.015, 18.067], [1.984, 0.502, 16.251], [7.538, 9.368, 22.064], [7.018, 5.308, 19.142], [7.467, 7.23, 19.613], [3.837, 6.118, 18.422], [5.781, 1.632, 23.834], [5.34, 8.471, 17.201], [2.284, 6.88, 23.823], [0.532, 7.266, 19.549], [5.786, 6.883, 23.825], [4.034, 5.587, 23.453], [3.755, 4.419, 17.392], [4.032, 4.114, 22.065], [9.284, 9.686, 23.885], [9.287, 1.63, 23.834], [9.232, 8.53, 16.886], [9.262, 7.907, 20.269], [6.534, 10.48, 17.365], [2.283, 1.628, 23.836], [7.367, 5.115, 16.909], [5.783, 4.442, 23.879], [4.057, 1.679, 19.673], [0.068, 9.23, 18.509], [7.723, 9.193, 18.661], [2.284, 2.997, 22.36], [0.535, 6.839, 21.87], [4.036, 6.84, 21.87], [2.288, 9.685, 23.88], [2.227, 9.924, 13.574], [9.288, 6.881, 23.827], [8.635, 3.752, 17.782], [2.313, 7.955, 20.147], [0.535, 1.587, 21.878], [9.361, 3.02, 20.266], [2.772, 8.858, 17.636], [9.284, 2.999, 22.359], [3.995, 7.969, 18.973], [4.033, 1.588, 21.878], [5.788, 8.251, 22.351], [5.139, 0.273, 18.689], [4.038, 0.335, 23.46], [4.04, 9.367, 22.067], [10.049, 8.843, 15.037], [7.543, 3.385, 19.561], [0.536, 4.114, 22.068], [2.065, 7.517, 14.913], [8.009, 4.187, 15.192], [0.751, 8.367, 13.543], [2.598, 0.59, 11.858], [10.283, 5.518, 14.816], [5.125, 0.412, 15.694], [4.967, 8.17, 14.614], [0.178, 1.63, 18.399], [4.585, 6.017, 13.938], [9.397, 2.148, 16.471], [3.216, 5.182, 15.559], [3.602, 2.576, 17.978], [7.545, 1.452, 18.737], [0.801, 5.109, 12.053], [6.339, 6.381, 15.568], [5.677, 4.096, 16.919], [6.382, 0.459, 11.406], [5.899, 2.119, 14.807], [3.39, 9.496, 15.633], [0.194, 10.048, 11.984], [9.1, 0.251, 19.383], [0.354, 7.093, 17.354]]}, "structure_after_r2SCAN": {"cell_angstrom": [10.5, 10.5, 29.0], "elements": "O O O Si O Si O Si O O O Si Si O Si O Si O O Si O O O Si Si O O O Si Si O Si O Si O Si O Si O Si O O Si O Si O O O O Si O O O O O O O O O O Si O Si O Si O O O O O Si O O O O O Hf O Hf Hf Hf Hf O O O O Hf O O Hf O O Hf O O Hf O O Hf O O O Hf O O O O Hf O Hf Hf O O O Hf O Hf O Hf O Hf O O Hf O O O O O O O O O O Hf Hf O Hf O Hf O O Hf O O O Po Po O O O O Dy Dy O O O O O O Dy Po Dy O Po O", "tags": "0001011001011100000101101101110001101010100110110100101011000011010100011111211122112121222222122211211121212212221112121112222121121121221221121111111111111111111111", "positions_angstrom": [[5.747, 2.725, 7.458], [1.735, 3.892, 5.49], [0.318, 4.396, 7.636], [6.334, 2.97, 8.986], [6.294, 5.914, 7.318], [4.785, 3.559, 11.592], [1.581, 3.802, 9.837], [0.259, 4.372, 6.009], [9.318, 0.576, 5.228], [7.215, 1.412, 13.063], [5.131, 6.697, 5.223], [9.808, 5.299, 11.58], [0.651, 4.902, 9.098], [1.663, 2.342, 12.034], [8.843, 1.992, 5.888], [10.344, 5.91, 5.606], [7.461, 5.685, 8.42], [9.013, 8.357, 5.868], [1.593, 8.544, 7.592], [5.052, 8.295, 11.517], [6.5, 4.325, 5.268], [5.317, 8.655, 9.869], [0.142, 8.498, 9.766], [5.953, 2.95, 5.869], [1.45, 7.931, 9.056], [5.637, 4.257, 12.74], [3.918, 0.04, 8.455], [9.789, 5.026, 9.98], [9.501, 4.046, 14.106], [4.121, 8.911, 8.821], [9.634, 3.344, 5.398], [9.035, 6.769, 6.07], [1.346, 0.962, 8.26], [1.854, 3.85, 11.449], [4.754, 9.848, 11.962], [6.416, 5.857, 5.689], [2.802, 8.526, 9.74], [2.049, 9.017, 6.11], [6.821, 1.611, 9.639], [10.226, 0.905, 8.291], [7.398, 6.642, 9.758], [4.352, 7.884, 7.561], [3.193, 3.701, 6.218], [1.419, 6.332, 9.042], [7.907, 7.561, 11.002], [0.735, 9.336, 5.252], [4.054, 7.185, 12.0], [6.615, 7.892, 11.916], [9.304, 1.963, 7.457], [6.404, 7.872, 15.532], [8.743, 6.346, 7.643], [9.842, 10.011, 7.564], [3.349, 4.335, 11.735], [4.4, 3.028, 5.305], [9.158, 6.806, 11.752], [3.531, 5.275, 6.699], [5.264, 3.676, 10.023], [4.522, 1.904, 11.826], [7.236, 1.981, 5.553], [2.794, 10.474, 6.217], [9.833, 9.723, 5.964], [7.792, 6.409, 5.115], [9.996, 9.731, 10.611], [8.445, 9.153, 10.814], [3.943, 6.858, 6.325], [9.814, 0.658, 9.834], [7.516, 4.09, 8.738], [10.353, 2.74, 14.373], [2.828, 7.73, 5.512], [3.059, 2.506, 7.34], [2.815, 0.906, 7.57], [9.046, 4.282, 12.529], [7.756, 1.455, 15.868], [0.489, 5.24, 19.244], [8.501, 6.777, 17.304], [9.426, -0.121, 16.9], [0.913, 5.426, 23.142], [3.022, 0.14, 19.438], [1.485, 5.623, 15.842], [1.028, 3.378, 19.098], [2.664, 8.091, 22.037], [7.912, 5.427, 23.142], [6.083, 7.859, 19.794], [2.736, 2.974, 19.91], [7.913, 6.679, 21.558], [1.741, 4.132, 17.179], [9.662, 8.09, 22.04], [6.072, 2.747, 19.899], [7.91, 3.955, 21.754], [6.159, 2.84, 22.044], [0.911, 9.206, 21.754], [9.661, 4.279, 23.569], [7.914, 0.175, 23.148], [7.91, 1.429, 21.566], [7.77, 8.759, 15.559], [0.912, 0.174, 23.148], [6.167, 9.528, 23.569], [2.662, 4.277, 23.571], [1.981, -0.132, 17.848], [2.222, 0.412, 16.011], [7.915, 9.208, 21.75], [7.345, 5.152, 18.845], [7.819, 7.069, 19.344], [4.137, 5.989, 18.087], [6.157, 1.471, 23.52], [5.718, 8.416, 16.926], [2.66, 6.719, 23.509], [0.894, 7.098, 19.322], [6.162, 6.722, 23.512], [4.411, 5.427, 23.14], [4.011, 4.217, 17.159], [4.409, 3.954, 21.752], [9.66, 9.526, 23.572], [9.664, 1.469, 23.52], [9.607, 8.36, 16.629], [9.615, 7.763, 19.964], [6.939, 10.371, 17.093], [2.66, 1.467, 23.522], [7.633, 5.002, 16.686], [6.16, 4.281, 23.566], [4.428, 1.52, 19.389], [0.448, 9.056, 18.28], [8.099, 9.038, 18.374], [2.66, 2.837, 22.046], [0.912, 6.678, 21.556], [4.412, 6.68, 21.556], [2.665, 9.525, 23.567], [2.511, 9.917, 13.452], [9.664, 6.72, 23.514], [8.925, 3.605, 17.44], [2.684, 7.8, 19.836], [0.912, 1.427, 21.564], [9.703, 2.869, 19.968], [3.165, 8.77, 17.328], [9.66, 2.839, 22.045], [4.341, 7.825, 18.685], [4.409, 1.428, 21.564], [6.165, 8.091, 22.037], [5.553, 0.169, 18.403], [4.414, 0.174, 23.147], [4.417, 9.207, 21.753], [10.462, 8.613, 14.757], [7.894, 3.214, 19.262], [0.912, 3.954, 21.754], [2.463, 7.23, 14.597], [8.08, 4.012, 14.896], [1.216, 8.212, 13.328], [2.772, 0.592, 11.77], [10.387, 5.338, 14.674], [5.517, 0.444, 15.476], [5.286, 8.143, 14.374], [0.547, 1.453, 18.229], [4.669, 6.03, 13.84], [9.867, 1.939, 16.298], [3.438, 4.937, 15.335], [3.91, 2.353, 17.662], [7.973, 1.28, 18.457], [0.903, 5.099, 11.98], [6.541, 6.264, 15.357], [5.95, 3.935, 16.668], [6.626, 0.437, 11.38], [6.359, 2.21, 14.704], [3.821, 9.576, 15.43], [0.441, 9.984, 11.87], [9.46, 0.034, 19.132], [0.724, 6.932, 17.08]]}, "notes_on_the_results": {"known_limit": "Where our DFT code holds a lanthanide's 4f shell in the core, it uses pslibrary's PAW files with an added f projector. That projector was set by agreement with VASP, so a repeat in VASP isn't wholly independent. "}, "run_times": ["melt and quench of 2 cells with the learned potential PET-MAD, 64 runs (166 atoms): 2,064 to 7,037 s each on 4 vCPUs (AMD EPYC, Intel Xeon).", "r²SCAN relaxation in our DFT code, 128 runs (166 atoms): 518 to 2,985 s each on 16 vCPUs (AMD EPYC, Intel Xeon).", "HSE06 single point in our DFT code, 4 runs (166 atoms): 875 to 1,582 s each on 16 vCPUs (AMD EPYC, Intel Xeon)."]}